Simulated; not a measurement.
{"formula": "V3SiC2", "space_group": "P6_3/mmc", "property": "electric field gradients and quadrupole couplings", "method": {"name": "r²SCAN", "program": "dft", "known_error": "In our tests on 74 crystals, 83 quadrupole couplings of various elements lay typically 10% from the measured ones, and within 25% four times in five, though small ones can be far off."}, "notes": ["The gradients are for atoms at rest. Vzz is the tensor's principal value of largest size. A coupling is the size of eQVzz/h, for the isotope's tabulated quadrupole moment Q (Stone, IAEA, INDC(NDS)-0833, 2021). A site's number counts its element's sites in the structure's order."], "caution": "Some of these results are doubtful; see the notes after them.", "structure": {"cell": {"a": 2.921, "c": 16.95}, "sites": [["V", "2a", 0, 0, 0], ["V", "4f", "1/3", "2/3", 0.1365], ["Si", "2b", 0, 0, 0.25], ["C", "4f", "1/3", "2/3", 0.5723]], "relaxed_in": "r²SCAN", "starting_structure": "a calculated one from the Alexandria database"}, "values": {"sites": {"V1": {"Vzz_1e21_V_per_m2": -0.58, "asymmetry": 0.0, "Vzz_axis": "along c", "isotope": "51V", "quadrupole_coupling_size_MHz": 0.733, "highest_NQR_line_MHz": 0.157}, "V2": {"Vzz_1e21_V_per_m2": 1.13, "asymmetry": 0.0, "Vzz_axis": "along c", "isotope": "51V", "quadrupole_coupling_size_MHz": 1.42, "highest_NQR_line_MHz": 0.305}, "Si": {"Vzz_1e21_V_per_m2": -7.34, "asymmetry": 0.0}, "C": {"Vzz_1e21_V_per_m2": 0.1, "asymmetry": 0.0}}}, "ground_state": {"method": "r²SCAN", "program": "dft", "energy_above_hull_meV_per_atom": 63, "magnetic_order": "none"}, "notes_on_the_results": {"notes": ["By Löwdin's projections, V1's d orbitals hold 3.81 electrons, and dxy + dx²−y² − (dxz + dyz)/2 − dz² is +0.01, with z along the axis of Vzz; V2's d orbitals hold 3.97 electrons, and dxy + dx²−y² − (dxz + dyz)/2 − dz² is −0.04, with z along the axis of Vzz. These counts move charge from anions to cations, so they compare only between sites with like neighbours, and to about 0.03 electron. A positive imbalance makes Vzz more positive, but uneven p orbitals, which aren't counted, often outweigh it.", "At Si and C, a coarser mesh of k-points may change the gradient by up to a quarter, or by 0.04 × 10²¹ V/m² where it is small."]}, "run_times": {"this_property": ["r²SCAN single point with electric field gradients (12 atoms, 1,936 k-points): 5 s on 16 vCPUs (AMD EPYC).", "r²SCAN single point with electric field gradients (12 atoms, 867 k-points): 8 s on 4 vCPUs (AMD EPYC).", "r²SCAN single point (12 atoms, 900 k-points): 8 s on 4 vCPUs (AMD EPYC).", "Together these used 2.4 vCPU-minutes."]}}